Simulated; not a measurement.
{"formula": "Zn2MoO4(TeO3)", "space_group": "P2_1", "property": "relaxed structure and ground state", "method": {"name": "LAK", "program": "VASP 6.6.1", "in_general": "The crystal is relaxed with density functional theory in VASP, a plane-wave PAW code, using LAK, a meta-GGA functional, with spin. DFT starts from a learned potential's guess (PET-MAD or PET-OMat) where that lies near the starting structure, and from the starting structure too where the guess goes far. A few collinear magnetic orders are tried wherever a moment survives, and the relaxation keeps the starting symmetry unless such an order lowers it. All this is at 0 K, for perfectly ordered crystals, without zero-point energy, spin–orbit coupling, a Hubbard U or long-range dispersion forces. VASP gives the energies, forces and stresses, and our own optimiser moves the atoms and the cell, with the stress corrected for the finite cutoff."}, "structure": {"cell": {"a": 5.194, "b": 8.507, "c": 7.342, "beta": 99.36}, "sites": [["Zn", "2a", 0.0241, 0, 0.2635], ["Zn", "2a", 0.449, 0.1791, 0.9835], ["Mo", "2a", 0.4217, 0.6693, 0.482], ["Te", "2a", 0.0159, 0.8911, 0.8588], ["O", "2a", 0.1862, 0.3481, 0.9537], ["O", "2a", 0.2053, 0.7006, 0.8692], ["O", "2a", 0.2203, 0.5211, 0.5516], ["O", "2a", 0.2477, 0.8477, 0.4481], ["O", "2a", 0.2509, 0.9923, 0.0473], ["O", "2a", 0.2892, 0.1906, 0.3496], ["O", "2a", 0.4993, 0.1085, 0.7341]], "relaxed_in": "LAK", "starting_structure": "a measured one from the Crystallography Open Database", "before_relaxation": {"space_group": "P2_1", "cell": {"a": 5.178, "b": 8.409, "c": 7.241, "beta": 99.35}, "sites": [["Zn", "2a", 0.022, 0, 0.2605], ["Zn", "2a", 0.4488, 0.1796, 0.9894], ["Mo", "2a", 0.4222, 0.6718, 0.4842], ["Te", "2a", 0.0161, 0.8909, 0.855], ["O", "2a", 0.1885, 0.3497, 0.9567], ["O", "2a", 0.2038, 0.6986, 0.8655], ["O", "2a", 0.2233, 0.5185, 0.551], ["O", "2a", 0.2439, 0.848, 0.4499], ["O", "2a", 0.2551, 0.9883, 0.0461], ["O", "2a", 0.2916, 0.1963, 0.3427], ["O", "2a", 0.4939, 0.1125, 0.7319]]}}, "values": {"volume_Å3_per_atom": 14.55, "density_g_per_cm3": 4.84, "formation_energy_eV_per_atom": -1.81, "band_gap_eV": 3.93, "least_direct_gap_eV": 3.93, "magnetic_order": "none"}, "measured": ["Measured at 293 K: a = 5.178 Å, b = 8.409 Å, c = 7.241 Å and β = 99.35° (Nguyen et al., Inorganic Chemistry, 2011; COD 4325287). The relaxed volume is 2.9% larger. In the measured cell, the relaxed fractional coordinates put every atom within 0.07 Å of its measured place."], "notes_on_the_results": {"notes": ["Relaxed Zn₂MoO₄(TeO₃): space group P2_1, 22 atoms in the primitive cell, 14.55 Å³ per atom, 4.84 g/cm³", "Neighbours: Zn1 has 6 O at 2.01 to 2.21 Å [ZnO₆ octahedron, uneven bonds, angles 73 to 105°]. Zn2 has 4 O at 1.95 to 1.99 Å [ZnO₄ tetrahedron, angles 97 to 124°]. Mo has 4 O at 1.76 to 1.79 Å [MoO₄ tetrahedron]. Te has 3 O (1 at 1.89 and 2 at 1.90 Å) [TeO₃ trigonal pyramid]. O1 and O5 have 1 Te at 1.90 Å and 2 Zn at 1.97 to 2.20 Å. O2 has 1 Te at 1.89 Å and 2 Zn at 1.95 and 2.21 Å. O3, O4, O6 and O7 have 1 Mo at 1.76 to 1.79 Å and 1 Zn at 1.98 to 2.15 Å (Mo–O–Zn 123 to 148°). The shortest Zn–Mo distance is 3.48 Å and Zn–Zn 3.59 Å.", "Formation energy: −1.810 eV per atom, from hcp Zn (space group P6_3/mmc), bcc Mo (space group Im-3m), trigonal Te (space group P3_121) and O₂ molecules.", "Magnetism: no moments survive from a start with parallel spins.", "Band gap (LAK): 3.93 eV, direct, at Γ."]}, "run_times": {"this_calculation": ["The learned potential PET-MAD, first guess at the structure, which DFT may not use (22 atoms): 12 s on 4 vCPUs (AMD EPYC).", "VASP, LAK single point (22 atoms, 20 k-points, spin-polarised, light settings): 6.0 min on 4 vCPUs (AMD EPYC).", "VASP, LAK single point (22 atoms, 72 k-points): 5.7 min on 16 vCPUs (AMD EPYC).", "The learned potential PET-OMat, finite-difference Hessian to precondition DFT's relaxation (22 atoms): 13 s on 4 vCPUs (AMD EPYC).", "VASP, LAK relaxation (22 atoms, 20 k-points, 10 steps): 17 min on 16 vCPUs (AMD EPYC).", "VASP, LAK single point with band energies (22 atoms, 36 k-points, bands at 107 k-points): 17 min on 16 vCPUs (AMD EPYC).", "Together these used 11 vCPU-hours."]}}